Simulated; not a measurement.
{"formula": "Ca3Cu9Ga2", "space_group": "Immm", "property": "electric field gradients and quadrupole couplings", "method": {"name": "r²SCAN", "program": "dft", "known_error": "In our tests on 74 crystals, 83 quadrupole couplings of various elements lay typically 10% from the measured ones, and within 25% four times in five, though small ones can be far off."}, "notes": ["The gradients are for atoms at rest. Vzz is the tensor's principal value of largest size. A coupling is the size of eQVzz/h, for the isotope's tabulated quadrupole moment Q (Stone, IAEA, INDC(NDS)-0833, 2021). A site's number counts its element's sites in the structure's order."], "caution": "Some of these results are doubtful; see the notes after them.", "structure": {"cell": {"a": 4.115, "b": 9.47, "c": 12.293}, "sites": [["Ca", "2a", 0, 0, 0], ["Ca", "4i", 0, 0, 0.3024], ["Cu", "2d", 0.5, 0, 0.5], ["Cu", "8l", 0, 0.2819, 0.1077], ["Cu", "8l", 0, 0.301, 0.3049], ["Ga", "4h", 0, 0.2246, 0.5]], "relaxed_in": "r²SCAN", "starting_structure": "a calculated one from the Alexandria database"}, "values": {"sites": {"Ca1": {"Vzz_1e21_V_per_m2": -3.6, "asymmetry": 0.01, "isotope": "43Ca", "quadrupole_coupling_size_MHz": 3.55, "highest_NQR_line_MHz": 0.761}, "Ca2": {"Vzz_1e21_V_per_m2": 2.64, "asymmetry": 0.51, "isotope": "43Ca", "quadrupole_coupling_size_MHz": 2.6, "highest_NQR_line_MHz": 0.542}, "Cu1": {"Vzz_1e21_V_per_m2": -4.18, "asymmetry": 0.02, "Vzz_axis": "along b", "isotope": "63Cu", "quadrupole_coupling_size_MHz": 22.2, "highest_NQR_line_MHz": 11.1}, "Cu2": {"Vzz_1e21_V_per_m2": 4.56, "asymmetry": 0.2, "Vzz_axis": "at 70° to its shortest bond (to Cu)", "isotope": "63Cu", "quadrupole_coupling_size_MHz": 24.3, "highest_NQR_line_MHz": 12.2}, "Cu3": {"Vzz_1e21_V_per_m2": 5.48, "asymmetry": 0.01, "Vzz_axis": "along b", "isotope": "63Cu", "quadrupole_coupling_size_MHz": 29.2, "highest_NQR_line_MHz": 14.6}, "Ga": {"Vzz_1e21_V_per_m2": 9.76, "asymmetry": 0.11, "isotope": "69Ga", "quadrupole_coupling_size_MHz": 40.3, "highest_NQR_line_MHz": 20.2}}}, "ground_state": {"method": "r²SCAN", "program": "dft", "energy_above_hull_meV_per_atom": 74, "magnetic_order": "none"}, "notes_on_the_results": {"notes": ["By Löwdin's projections, Cu1's d orbitals hold 9.78 electrons, and dxy + dx²−y² − (dxz + dyz)/2 − dz² is +0.02, with z along the axis of Vzz; Cu2's d orbitals hold 9.75 electrons, and dxy + dx²−y² − (dxz + dyz)/2 − dz² is −0.03, with z along the axis of Vzz; Cu3's d orbitals hold 9.77 electrons, and dxy + dx²−y² − (dxz + dyz)/2 − dz² is −0.04, with z along the axis of Vzz. These counts move charge from anions to cations, so they compare only between sites with like neighbours, and to about 0.03 electron. A positive imbalance makes Vzz more positive, but uneven p orbitals, which aren't counted, often outweigh it.", "At Ca1, Ca2 and Ga, a coarser mesh of k-points may change the gradient by up to a quarter, or by 0.04 × 10²¹ V/m² where it is small.", "The remaining notes are on the crystal's structure and ground state.", "The crystal's relaxation moved far from the starting structure."]}, "run_times": {"this_property": ["r²SCAN single point with electric field gradients, 2 runs (14 atoms): 20 s (384 k-points) and 23 s (768 k-points) on 16 vCPUs.", "r²SCAN single point (14 atoms, 384 k-points): 31 s on 16 vCPUs (Intel Xeon).", "Together these used 20 vCPU-minutes."]}}